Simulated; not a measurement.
{"formula": "CsKSnO3", "space_group": "C2/c", "property": "band gap", "method": {"name": "HSE06, without phonons or spin–orbit coupling, but for the values that name the coupling", "program": "dft", "known_error": "In our tests on 31 oxides and halides of Zn, Cd, Ga, In, Ge, Sn or Sb, HSE06's gap was nearly always narrower than the measured one, by 0.55 eV on average."}, "notes": ["The change that spin–orbit coupling makes to the gap is from HSE06 made self-consistent with it.", "Coordinates of k are in the reciprocal axes of the conventional cell."], "structure": {"cell": {"a": 6.435, "b": 12.554, "c": 5.864, "beta": 97.98}, "sites": [["Cs", "4e", 0, 0.2407, 0.25], ["K", "4e", 0, 0.9129, 0.25], ["Sn", "4e", 0, 0.5503, 0.25], ["O", "4e", 0, 0.7049, 0.25], ["O", "8f", 0.2004, 0.4733, 0.4953]], "relaxed_in": "r²SCAN", "starting_structure": "a calculated one from the Alexandria database"}, "values": {"band_gap_eV": 3.81, "gap_type": "indirect, but nearly direct", "valence_top_at": "zone-boundary point k = (0, 1, 0)", "conduction_bottom_at": "Γ", "least_direct_gap_eV": 3.84, "least_direct_gap_at": "Γ", "band_gap_with_spin_orbit_eV": 3.81, "least_direct_gap_with_spin_orbit_eV": 3.84}, "ground_state": {"method": "r²SCAN", "program": "dft", "energy_above_hull_meV_per_atom": 0, "band_gap_eV": 2.81, "band_gap_with_spin_orbit_eV": 2.81, "magnetic_order": "none"}, "run_times": {"this_property": ["HSE06 single point with band energies, 2 runs (12 atoms): 14 s (3×3×3 k-mesh, bands at 2 k-points) and 20 s (45 k-points, bands at 6 k-points) on 16 vCPUs (Intel Xeon).", "HSE06+SOC single point with band energies (12 atoms, 3×3×3 k-mesh, bands at 2 k-points): 2.4 min on 16 vCPUs (Intel Xeon).", "Together these used 48 vCPU-minutes."]}}